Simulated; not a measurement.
{"formula": "La3BO3N2", "space_group": "Pnma", "property": "point defect", "of": {"defect": "La vacancy", "site": ["La", "4c", 0.1275, 0.25, 0.7253]}, "method": {"name": "HSE06 supercell at one k-point, with the atoms held where r²SCAN left them after a search in PBEsol, and corrected for its size", "program": "VASP 6.6.1, with our DFT code for the band gap and the permittivities, and pydefect 0.10.1 for the correction", "known_error": "This sort of defect wasn't checked systematically, but donors' levels deeper than 0.1 eV were 0.3 eV from measured ones on average, and anion vacancies' 0.5 eV; it binds localised holes less deeply than our study in r²SCAN, by up to 2 eV in the widest gaps."}, "notes": ["At a charge of −1 or above, the vacancy's holes can bond the anions around it in many ways. So further starting structures brought those anions together, or moved one towards the empty site. The most promising new structures, if any, were also relaxed in r²SCAN, and count where it finds them clearly lower. A still lower one isn't ruled out. Much of the conduction-band bottom lies on La, whose 4f levels r²SCAN misplaces, so the defect's levels are less sure than usual.", "Only the nearest neighbours are listed, so longer bonds may be left out.", "The remaining notes are on the crystal's structure and ground state.", "The gap in r²SCAN is typically 20 to 30% too narrow, by our tests."], "caution": "Some of these results are doubtful; see the notes after them.", "structure": {"cell": {"a": 12.721, "b": 3.706, "c": 11.029}, "sites": [["La", "4c", 0.1146, 0.25, 0.1101], ["La", "4c", 0.1275, 0.25, 0.7253], ["La", "4c", 0.3844, 0.25, 0.9172], ["B", "4c", 0.2902, 0.25, 0.4181], ["O", "4c", 0.4032, 0.25, 0.4211], ["O", "4c", 0.4464, 0.25, 0.7102], ["O", "4c", 0.4668, 0.25, 0.1102], ["N", "4c", 0.2329, 0.25, 0.5319], ["N", "4c", 0.2384, 0.25, 0.3002]], "relaxed_in": "r²SCAN", "starting_structure": "a calculated one from the Materials Project"}, "values": {"host_band_gap_eV": 2.15, "stable_charges": [3, -3], "further_charges_may_be_stable": true, "transition_levels": [{"charges": "+3/-3", "above_valence_band_eV": 1.0, "below_conduction_band_eV": 1.15}]}, "ground_state": {"method": "r²SCAN", "program": "our DFT code", "energy_above_hull_meV_per_atom": 7, "magnetic_order": "none"}, "notes_on_the_results": {"notes": ["Charges from +3 to −3 were calculated, in a supercell of 108 atoms whose images lie 11.0 Å apart. There, at one mean-value k-point, away from Γ, VASP relaxed 40 defect structures with PBEsol, and then, with r²SCAN, the best at each charge that the defect held. A relaxation stops, often at its first step in the second functional, once it is predicted to gain under 4 meV more in the first or 8 meV in the second, and that gain is counted. One that runs out of steps may have up to 50 meV left. The size correction (after Kumagai and Oba) uses a static permittivity of 23 to 28 by axis. Of three sites it is on the one that is lowest at a charge of −3, by 0.50 and 0.84 eV in PBEsol. Its other charges were started only there, and on another site its levels may differ.", "VASP then ran HSE06 on eight of the defect's structures and on the perfect cell, with the atoms held. Those are the states that were stable in r²SCAN or might become so, and the hybrid hasn't tested any other charge. The valence-band top is the perfect cell's highest level, moved by r²SCAN's step from its k-point to the true top, and the gap of 2.1 eV is HSE06's by our DFT code.", "As the Fermi level rises through the gap, the defect's charge goes from +3 to −3. (+3/−3) lies 1.00 eV above the valence-band top and 1.15 eV below the conduction-band bottom. It takes more than one electron at once (negative U), and there the charge +2 lies 0.38 eV higher, +1 lies 0.66 eV higher, 0 lies 0.96 eV higher, −1 lies 0.27 eV higher and −2 lies 0.05 eV higher.", "Counting from the valence-band top, the study from r²SCAN's energies, in the same gap, has (+3/−2) at 0.93 eV; (−2/−3) at 1.09 eV. That study's energy at a charge of −2 isn't plain r²SCAN's, whose self-interaction tends to spread a carrier. The trapped hole's energy is taken from its orbital, as calculated in the same structure without that carrier.", "At a charge of −3, its 5 nearest O (at first 2.41 to 2.87 Å away) move by 0.1 to 0.3 Å outwards, and its 3 nearest N (at first 2.52 to 2.65 Å away) move about 0.2 Å outwards. At a charge of +3, one N atom nearby moves 1.9 Å towards the site, and then has 1 N at 1.12 Å, while one other N atom moves 1.2 Å towards the site.", "At a charge of +3, HSE06 leaves a force of 1.5 eV/Å, net of any in the perfect cell, on an atom, so that state might gain up to some tenths of an eV by relaxing. With self-interaction taken out, the study in r²SCAN traps a hole 1.09 eV from the valence-band top, at a charge of −2. Methods can differ by half an eV or more on such a carrier, even on one structure."]}, "run_times": {"this_property": ["Our DFT code, r²SCAN single point (36 atoms, 20 k-points): 28 s on 4 vCPUs (AMD EPYC).", "Our DFT code, HSE06 single point (36 atoms, 32 k-points): 4.6 min on 32 vCPUs (AMD EPYC).", "Our DFT code, r²SCAN single point with band energies (36 atoms, 48 k-points, bands at 4 k-points): 15 s on 16 vCPUs (AMD EPYC).", "Our DFT code, r²SCAN DFPT Γ-point phonons, permittivity and Born charges with their ground state (36 atoms, 60 k-points, further k-points of its own for the field's response): 5.7 min on 16 vCPUs (AMD EPYC).", "pydefect, finite-size charge corrections, 64 runs: 1 to 15 s each on 4 vCPUs, summing to 3.6 min.", "Its runs, timed or not, include those on the perfect crystal, and the semilocal search for the defect's structures."]}}